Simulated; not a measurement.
{"formula": "Sr2Cu2O5", "space_group": "Ima2", "property": "Bader charges", "method": {"name": "r²SCAN, with Bader's analysis of the density", "program": "our DFT code", "known_error": "In our tests on over 100 crystals, our DFT code's and VASP's mean charges of an element differed by 0.01 e in the median, and by about 0.3 e at most, in perchlorates, where our DFT code's match a calculation with all the electrons."}, "notes": ["Sites are numbered by element in the order of the structure's list, and are given only where an element's atoms differ by 0.05 e or more.", "A Bader charge is not an oxidation state: in a salt it's usually smaller, and in an alloy it also counts how the atoms share the space.", "Our own script averages the atoms' charges, and gives any maximum of the density on a bond between two like atoms of a non-metal or metalloid to those atoms.", "Electrons between the atoms, as in an electride, count as an atom's unless the density has a maximum there.", "The remaining notes are on the crystal's structure and ground state.", "Without a U, r²SCAN can turn an insulating oxide or halide with moments into a metal.", "r²SCAN can give a metal moments that are too large, or that the real one lacks, and can choose the wrong order."], "caution": "The crystal's structure or ground state is in some doubt; see the notes after the results.", "structure": {"cell": {"a": 15.99, "b": 5.387, "c": 5.432}, "sites": [["Sr", "8c", 0.1096, 0.0021, 0], ["Cu", "4a", 0, 0, 0.5007], ["Cu", "4b", 0.25, 0.5575, 0.0259], ["O", "4b", 0.25, 0.6317, 0.3523], ["O", "8c", 0.0019, 0.7488, 0.2529], ["O", "8c", 0.1394, 0.0183, 0.4922]], "relaxed_in": "r²SCAN", "starting_structure": "a calculated one from the Alexandria database"}, "values": {"mean_charges_e": {"Sr": 1.61, "Cu": 1.27, "O": -1.15}, "charges_of_unlike_sites_e": {"Cu1": 1.32, "Cu2": 1.21, "O1": -1.09, "O2": -1.18, "O3": -1.16}, "mean_basin_volumes_Å3": {"Sr": 15.9, "Cu": 9.7, "O": 13.2}}, "ground_state": {"method": "r²SCAN", "program": "our DFT code", "energy_above_hull_meV_per_atom": 110, "magnetic_order": "antiferromagnetic"}, "notes_on_the_results": {"notes": ["The remaining notes are on the crystal's structure and ground state.", "Another structure of this formula, one from the Materials Project in space group Pbam, lies 55 meV per atom below the crystal."]}, "run_times": {"this_property": ["Our DFT code, r²SCAN single point with Bader charges (36 atoms, 196 k-points, spin-polarised): 2.9 min on 16 vCPUs (AMD EPYC)."]}}